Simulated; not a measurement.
{"formula": "Al6(BO3)5F3", "space_group": "P6_3/m", "property": "lattice thermal conductivity", "of": {"temperature_K": 600}, "method": {"name": "the phonons' Boltzmann equation with three-phonon, four-phonon and isotope scattering, and wave-like tunnelling between branches, on forces from r²SCAN", "program": "The DFT code, phono3py 4.13 and FourPhonon 1.3, with our own scripts for the force constants", "known_error": "In our test of r²SCAN near 300 K on 44 crystals that are bonded in three dimensions, it lay typically 13% above single crystals' measured values and 50% above polycrystals', and one in ten was off by a factor of 2."}, "notes": ["The conductivity is a mean over directions, for the perfect lattice as it is at 0 K, whether or not that survives to this temperature.", "The force constants were fitted to the forces in 26 randomly displaced supercells, with Born charges found by perturbation theory with r²SCAN.", "The strongest bonds set the cubic forces' share, which says little of a loosely held atom.", "The carriers' medians are weighted by the heat that each mode carries, and that of the free path needn't be the product of the other two. These medians follow whichever modes still carry the heat, so more scattering can raise them.", "The carriers' speed along a direction is only its part that way, and the figures that name no direction are of the mean.", "Branches are counted from the lowest at each wavevector.", "The phonons' mesh has 45 wavevectors, and a listed mode's share of the heat is that of all its equivalent wavevectors together. The modes nearest Γ also stand for the longer waves that the mesh misses, so their shares, and those of the lowest frequencies, depend on the mesh.", "Tunnelling between branches is in the conductivity, and is left out of the shares of the heat and of the medians.", "The grains' walls are taken to scatter every phonon. The values by axis within one grain have the bulk crystal's tunnelling.", "An element's sites are numbered in the order in which the structure lists them.", "Wavevectors q are in the reciprocal axes of the conventional cell.", "The remaining notes are on the crystal's structure and ground state.", "The gap in r²SCAN is typically 20 to 30% too narrow, by our tests."], "values": {"conductivity_W_per_m_K": 7.1, "conductivity_by_axis_W_per_m_K": {"a": 5.3, "b": 5.3, "c": 11}, "isotopically_pure_conductivity_W_per_m_K": 7.2, "conductivity_in_100_nm_grains_W_per_m_K": 5.7, "conductivity_by_axis_within_one_100_nm_grain_W_per_m_K": {"a": 4.4, "b": 4.4, "c": 8.5}, "frequency_below_which_heat_is_carried_in_100_nm_grains_cm-1": {"50%": 130, "90%": 337}, "percent_of_heat_by_the_lowest_three_branches_in_100_nm_grains": 61, "lattice_thermal_diffusivity_mm2_per_s": 1.9, "isochoric_heat_capacity_MJ_per_m3_K": 3.84, "heat_carriers": {"median_free_path_nm": 23, "median_speed_km_per_s": 4.4, "median_lifetime_ps": 4.7, "percent_of_heat_capacity_that_carries_half_the_heat": 0.74}, "heat_carriers_along_the_best_direction": {"median_speed_km_per_s": 4.5, "median_lifetime_ps": 4.3, "percent_of_heat_capacity_that_carries_half_the_heat": 0.43}, "heat_carriers_along_the_worst_direction": {"median_speed_km_per_s": 3.2, "median_lifetime_ps": 4.8, "percent_of_heat_capacity_that_carries_half_the_heat": 0.31}, "frequency_below_which_heat_is_carried_cm-1": {"50%": 100, "90%": 299}, "percent_of_heat_by_frequency_cm-1": {"0 to 100": 36, "100 to 150": 34, "150 to 200": 11, "200 to 250": 5, "250 to 300": 3, "300 to 350": 3, "350 to 400": 2, "over 400": 5}, "percent_of_heat_by_branch": {"1": 22, "2": 28, "3": 18, "4": 4, "5": 4, "6": 1, "7 to 174": 22}, "modes_that_carry_the_most_heat": [{"branch": 2, "at": "q = (1/3, 0, 1/5)", "equivalent_wavevectors": 12, "frequency_cm-1": 100, "speed_km_per_s": 5.8, "lifetime_ps": 6.3, "percent_of_heat": 14.4}, {"branch": 3, "at": "q = (0, 0, 1/5)", "equivalent_wavevectors": 2, "frequency_cm-1": 83, "speed_km_per_s": 9.8, "lifetime_ps": 15, "percent_of_heat": 8.9}, {"branch": 1, "at": "q = (1/3, 0, 0)", "equivalent_wavevectors": 6, "frequency_cm-1": 75, "speed_km_per_s": 4.7, "lifetime_ps": 8.2, "percent_of_heat": 7.3}, {"branch": 1, "at": "q = (1/3, 0, 1/5)", "equivalent_wavevectors": 12, "frequency_cm-1": 90, "speed_km_per_s": 4.4, "lifetime_ps": 5.4, "percent_of_heat": 7.2}, {"branch": 3, "at": "q = (1/3, 0, 0)", "equivalent_wavevectors": 6, "frequency_cm-1": 136, "speed_km_per_s": 5.8, "lifetime_ps": 3.9, "percent_of_heat": 5.3}, {"branch": 2, "at": "q = (1/3, 0, 0)", "equivalent_wavevectors": 6, "frequency_cm-1": 81, "speed_km_per_s": 4.5, "lifetime_ps": 6.1, "percent_of_heat": 5.0}, {"branch": 2, "at": "q = (1/3, 0, 2/5)", "equivalent_wavevectors": 12, "frequency_cm-1": 131, "speed_km_per_s": 4.4, "lifetime_ps": 4.2, "percent_of_heat": 4.0}, {"branch": 1, "at": "q = (1/3, 0, 2/5)", "equivalent_wavevectors": 12, "frequency_cm-1": 113, "speed_km_per_s": 4.2, "lifetime_ps": 4.0, "percent_of_heat": 3.5}], "heat_capacity_weighted_anharmonic_linewidth_percent_of_frequency": 1.4, "cubic_forces_at_classical_thermal_displacements_percent_of_harmonic": 16, "four_phonon_percent_of_heat_carrying_phonons_scattering": 5, "tunnelling_percent_of_conductivity": 20}, "structure": {"cell": {"a": 8.558, "c": 8.172}, "sites": [["Al", "12i", 0.0152, 0.3525, 0.0753], ["B", "4f", "1/3", "2/3", 0.5543], ["B", "6h", 0.2335, 0.231, 0.25], ["O", "6h", 0.3029, 0.1167, 0.25], ["O", "12i", 0.0884, 0.8035, 0.1017], ["O", "12i", 0.1501, 0.561, 0.5545], ["F", "6h", 0.1128, 0.5001, 0.25]], "relaxed_in": "r²SCAN", "starting_structure": "a measured one from the Crystallography Open Database"}, "ground_state": {"method": "r²SCAN", "program": "dft", "energy_above_hull_meV_per_atom": 0, "magnetic_order": "none"}, "notes_on_the_results": {"notes": ["The conductivity would be 4% higher without four-phonon scattering, and 1% higher in the relaxation-time approximation.", "Our own correction for the longest sound waves, which phono3py's mesh samples poorly, gives 14% of the conductivity.", "Tunnelling isn't calculated again for the mean values without four-phonon scattering, with one isotope of each element and in grains, but is held at 1.4 W/(m K).", "By the fitted force constants, the lowest optical mode at Γ is 160 cm⁻¹, with 49% of its kinetic energy on O (34% on O3 and 14% on O2), 35% on Al and 12% on F; and the lowest mode of the waves that double the cell, at M, is 102 cm⁻¹, moving the atoms mostly perpendicular to c, with 50% of its kinetic energy on O (21% on O2 and 19% on O3), 30% on Al and 12% on F.", "A separate calculation of its harmonic spectrum, by frozen waves, found no imaginary mode at its own wavevectors."]}, "run_times": {"this_property": ["Drawing of randomly displaced supercells: 5 s on 4 vCPUs (AMD EPYC).", "r²SCAN single point, 30 runs: from 11 s (174 atoms, 2 k-points) to 53 s (290 atoms, 4 k-points) on 16 vCPUs (AMD EPYC), summing to 11 min.", "r²SCAN DFPT permittivity and Born charges with their ground state (58 atoms, 3×3×3 k-mesh, further k-points of its own for the field's response): 31 s on 16 vCPUs (AMD EPYC).", "phono3py and FourPhonon, phonon Boltzmann transport with three-phonon scattering and randomly sampled four-phonon processes, after a fit of force constants to given forces (58 atoms, 45 three-phonon q-points): 5.9 min on 16 vCPUs (AMD EPYC).", "Together these used 4.7 vCPU-hours."]}}